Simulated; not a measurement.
{"formula": "ZrS2", "space_group": "P6_3mc", "property": "point defect", "of": {"defect": "F on S's site", "site": ["S", "2a", 0, 0, 0.1216]}, "method": {"name": "r²SCAN+rVV10 supercell at one k-point, searched from several starting structures in PBEsol, corrected for its size, and set against HSE06's band edges", "program": "VASP 6.6.1, with our DFT code for the band edges and the permittivity, and pydefect 0.10.1 for the correction"}, "notes": ["Only the nearest neighbours are listed, so longer bonds may be left out.", "The remaining notes are on the crystal's structure and ground state.", "The gap in r²SCAN+rVV10 is typically 20 to 30% too narrow, by our tests."], "caution": "Some of these results are doubtful; see the notes after them.", "values": {"host_band_gap_eV": 1.78, "stable_charges": [1, 0], "transition_levels": [{"charges": "+1/0", "above_valence_band_eV": 1.76, "below_conduction_band_eV": 0.02, "kind": "shallow donor"}], "formation_energy_with_fermi_level_at_valence_band_top_eV": {"+1": -0.58, "0": 1.18}, "formation_energy_with_fermi_level_in_mid_gap_eV": 0.31, "growth_for_these_energies": {"favours_the_defect": "most", "chemical_potentials_from_elements_at_0_K_eV": {"F": -4.4, "S": -1.27}, "in_equilibrium_with": ["solid ZrF₄ from the Materials Project", "solid Zr₅S₈ (structure by analogy)"]}}, "structure": {"cell": {"a": 3.677, "c": 11.854}, "sites": [["Zr", "2b", "1/3", "2/3", 0], ["S", "2a", 0, 0, 0.1216], ["S", "2b", "1/3", "2/3", 0.3785]], "relaxed_in": "r²SCAN+rVV10", "starting_structure": "a calculated one from the Open Quantum Materials Database"}, "ground_state": {"method": "r²SCAN+rVV10", "program": "our DFT code", "energy_above_hull_meV_per_atom": 0, "magnetic_order": "none"}, "notes_on_the_results": {"notes": ["Charges from +1 to −1 were calculated, in a supercell of 54 atoms whose images lie 11.0 Å apart. There, at one mean-value k-point, away from Γ, VASP relaxed ten defect structures with PBEsol, and then, with r²SCAN+rVV10, the best at each charge that the defect held. A relaxation stops, often at its first step in the second functional, once it is predicted to gain under 4 meV more in the first or 8 meV in the second, and that gain is counted. One that runs out of steps may have up to 50 meV left. The size correction (after Kumagai and Oba) uses a static permittivity of 5 to 43 by axis. Of two sites it is on the one that is lowest at a charge of +1, by 0.02 eV in PBEsol. Its other charges were started only there, and on another site its levels may differ.", "Aligned by the mean electrostatic potential, HSE06's valence-band top lies 0.31 eV below r²SCAN+rVV10's, and its conduction-band bottom 0.19 eV above r²SCAN+rVV10's, whose gap is 1.29 eV with the supercell's settings. Unless it is said below, a deep level stays put while those edges move, so its depth changes by that edge's shift.", "The level (+1/0) is shallow: no deeper state of its electron was found by a search that began in PBEsol, and a hydrogen-like model with a calculated band mass of 0.76 free-electron masses binds it by roughly 0.022 eV.", "At a charge of +1, it has 3 Zr at 2.31 to 2.36 Å, where S had 3 Zr at 2.57 Å, and lies 0.7 Å off the site.", "At a charge of −1 the extra electrons spread widely from each of the search's usual starting structures that settled in PBEsol, whose conduction band lies too low. So three distorted starting structures were relaxed again at a k-point where that band lies 0.20 eV higher. None gave a settled structure with those electrons localised in the gap. A DX centre isn't ruled out.", "F₂ is taken as no richer than at 1000 K and 1 bar, and all else is at 0 K. With the Fermi level less than 0.58 eV above the valence-band top its energy is below zero, so it would form until it had pushed the Fermi level back."], "on_the_method": {"known_error": "Twenty donors' levels were 0.15 eV from measured ones on average, but the seven deeper than 0.1 eV were 0.4 off and the worst 1.4; formation energies were 0.5 eV off for Schottky and Frenkel pairs, nearly all in halides, and a like calculation of neutral oxygen vacancies was 0.8 eV off."}}, "run_times": {"this_property": ["Our DFT code, r²SCAN single point, 2 runs (6 atoms): 6 s (72 k-points) and 8 s (400 k-points) on 4 vCPUs (AMD EPYC).", "Our DFT code, r²SCAN single point with band energies, 4 runs (6 atoms): from 6 s (72 k-points, bands at 24 k-points) to 9 s (72 k-points, bands at 64 k-points) on 4 vCPUs (AMD EPYC), summing to 30 s.", "Our DFT code, HSE06 single point with band energies (6 atoms, 192 k-points, bands at 1 k-point): 22 s on 16 vCPUs (AMD EPYC).", "Our DFT code, r²SCAN DFPT Γ-point phonons, permittivity and Born charges with their ground state (6 atoms, 192 k-points, 576-point k-mesh for the density and further k-points of its own for the field's response): 22 s on 16 vCPUs (AMD EPYC).", "pydefect, finite-size charge corrections, 15 runs: 2 to 3 s each on 4 vCPUs (AMD EPYC), summing to 35 s.", "Its runs, timed or not, include those on the perfect crystal, and any on an element, but not those behind its hull of competing phases."]}}